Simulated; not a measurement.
{"formula": "BaAg3Sn", "space_group": "I4mm", "property": "relaxed structure and formation energy", "method": {"name": "r²SCAN", "program": "dft", "known_error": "On alloys and other crystals with few anions or none in our tests, it missed measured formation enthalpies by 0.05 eV per atom and volumes by 1.5% on average. Its competing phases and elements may have used any of our builds. Put on one zero, their energies agreed within 0.13 meV per atom in nine of ten, but about one magnetic run in fifty ended in another state."}, "notes": ["A learned potential took the relaxation's first steps, and DFT finished it. No distortion of lower symmetry was looked for, except any that an order of spins or orbitals brings, so the crystal may be unstable against one.", "The values with spin–orbit coupling rest on a further run, with no atom moved. All the others leave it out.", "The hull is built from a list of measured and predicted phases of these elements, in the same method. Most of those were relaxed by a learned potential and then loosely by DFT, which in a few left the potential's cell as it was.", "In our tests the cohesive energies of 22 transition metals missed by 0.4 eV per atom on average, and a compound carries its elements' errors in proportion.", "The states at the Fermi level are averaged over about 0.1 eV.", "A label such as Ag1 counts that element's sites, in the structure's order.", "The formation energy is relative to bcc Ba, fcc Ag and grey Sn.", "Our list of phases has no other structure of this formula, so none was compared.", "r²SCAN puts grey tin, the reference for Sn, about 0.1 eV per atom too far below white tin, the metal (against the real difference in Mehl et al., arXiv:2010.07168). So a metal's formation energy can be about 0.1 eV too high for each Sn atom, as our fit to measured intermetallics also finds, with a wide scatter. That changes its energy above the hull only where elemental Sn is a competing phase."], "values": {"formation_energy_eV_per_atom": -0.288, "energy_above_hull_meV_per_atom": 61, "cohesive_energy_eV_per_atom": 3.07, "band_gap_eV": 0.0, "states_at_fermi_level_per_eV_per_atom": 0.36, "unenhanced_sommerfeld_coefficient_mJ_per_K2_per_mol_of_atoms": 0.86, "density_g_per_cm3": 7.36, "volume_Å3_per_atom": 26.14, "magnetic_order": "none", "formation_energy_with_spin_orbit_eV_per_atom": -0.288, "band_gap_with_spin_orbit_eV": 0.0, "states_at_fermi_level_with_spin_orbit_per_eV_per_atom": 0.36, "dimensions_of_bonding": 3, "is_polar": true, "nearest_neighbours_Å": {"Ag–Sn": 2.75, "Ba–Ag": 3.56}, "neighbours": {"Ba": "13 Ag (4 at 3.56, 4 at 3.65 and 5 at 3.81 Å) and 5 Sn (1 at 3.79 and 4 at 3.82 Å)", "Ag1": "1 Sn at 2.77 Å, 4 Ag at 2.82 Å and 5 Ba at 3.81 Å", "Ag2": "2 Sn at 2.75 Å, 2 Ag at 2.82 Å and 4 Ba (2 at 3.56 and 2 at 3.65 Å) [4 more Ag at 3.55 Å]", "Sn": "5 Ag (4 at 2.75 and 1 at 2.77 Å) and 5 Ba (1 at 3.79 and 4 at 3.82 Å)"}, "lowest_mixture_of_other_formulas": [{"formula": "BaAgSn", "space_group": "Imm2", "share_of_atoms": 0.6, "formation_energy_eV_per_atom": -0.583, "structure_is_from": "OQMD"}, {"formula": "Ag", "share_of_atoms": 0.4}], "energy_above_that_mixture_meV_per_atom": 61}, "structure": {"cell": {"a": 5.021, "c": 10.369}, "sites": [["Ba", "2a", 0, 0, 0], ["Ag", "2a", 0, 0, 0.3674], ["Ag", "4b", 0, 0.5, 0.2441], ["Sn", "2a", 0, 0, 0.6346]], "relaxed_in": "r²SCAN", "before_relaxation": {"source": "a calculated one from the Alexandria database", "space_group": "Fmm2", "cell": {"a": 7.123, "b": 7.213, "c": 10.467}, "sites": [["Ba", "4a", 0, 0, 0], ["Ag", "4a", 0, 0, 0.3693], ["Ag", "8b", 0.25, 0.25, 0.2449], ["Sn", "4a", 0, 0, 0.6351]]}}, "notes_on_the_results": {"notes": ["The crystal's relaxation began in space group Fmm2 with 5 atoms in the primitive cell, and ended within 0.03 Å of the higher symmetry of space group I4mm.", "The relaxed crystal is itself among the listed phases, one from Alexandria.", "No lower state came from starting with parallel spins."]}, "run_times": {"relaxation_and_ground_state": ["The learned potential PET-MAD, first guess at the structure, which DFT may not use (5 atoms): 18 s on 4 vCPUs (AMD EPYC).", "r²SCAN single point, 5 runs (5 atoms): from 4 s (245 k-points, light settings) to 22 s (800 k-points) on 4 vCPUs, summing to 51 s.", "r²SCAN relaxation (5 atoms, 288 k-points, 8 steps): 26 s on 4 vCPUs (AMD EPYC 9R45).", "r²SCAN single point with band energies (5 atoms, 400 k-points, bands at 153 k-points): 33 s on 4 vCPUs (AMD EPYC).", "r²SCAN single point with density of states (5 atoms, 147 k-points, 1,176-point k-mesh for the density of states): 16 s on 4 vCPUs (AMD EPYC).", "r²SCAN+SOC single point with density of states (5 atoms, 147 k-points, 1,176-point k-mesh for the density of states): 30 s on 4 vCPUs (AMD EPYC 9R45).", "Together these used 12 vCPU-minutes."]}}